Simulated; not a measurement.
{"formula": "TiSn9O20", "space_group": "C2/m", "property": "point defect", "of": {"defect": "interstitial H"}, "method": {"name": "HSE06 supercell at one k-point, with the atoms held where r²SCAN left them after a search in PBEsol, and corrected for its size", "program": "VASP 6.6.1, with our DFT code for the band gap and the permittivities, and pydefect 0.10.1 for the correction", "known_error": "This sort of defect wasn't checked systematically, but donors' levels deeper than 0.1 eV were 0.3 eV from measured ones on average, and anion vacancies' 0.5 eV."}, "notes": ["Charges from +1 to −1 were calculated, in a supercell of 90 atoms whose images lie 10.0 Å apart. There, at one mean-value k-point, away from Γ, VASP relaxed ten defect structures with PBEsol, and then, with r²SCAN, the best at each charge that the defect held. A relaxation stops, often at its first step in the second functional, once it is predicted to gain under 4 meV more in the first or 8 meV in the second, and that gain is counted. One that runs out of steps may have up to 50 meV left. The size correction (after Kumagai and Oba) uses a static permittivity of 12.7 to 17.0 by axis.", "But for a few atoms, the crystal's cell is nearly 5 copies of a smaller one. The smaller cell's bands and phonon branches are folded into this one's zone, so a gap may be direct, or a state or mode lie at Γ, only by that folding.", "Only its likeliest places were calculated, so a lower one may have been missed. Only the nearest neighbours are listed, so longer bonds may be left out.", "In such a compound of Ti, HSE06's gap may be too wide as well as too narrow, and the levels' depths err with it.", "The remaining notes are on the crystal's structure and ground state.", "The gap in r²SCAN is typically 20 to 30% too narrow, by our tests."], "caution": "Some of these results are doubtful; see the notes after them.", "structure": {"cell": {"a": 14.379, "b": 6.705, "c": 7.425, "beta": 92.48}, "sites": [["Ti", "2a", 0, 0, 0], ["Sn", "2c", 0, 0, 0.5], ["Sn", "4i", 0.1976, 0, 0.1988], ["Sn", "4i", 0.1994, 0, 0.7015], ["Sn", "4i", 0.3992, 0, 0.4013], ["Sn", "4i", 0.4012, 0, 0.9022], ["O", "4g", 0, 0.2987, 0], ["O", "4i", 0.0565, 0, 0.2469], ["O", "4i", 0.1329, 0, 0.9428], ["O", "4i", 0.2599, 0, 0.4554], ["O", "4i", 0.338, 0, 0.1451], ["O", "4i", 0.4618, 0, 0.6567], ["O", "8j", 0.1009, 0.1946, 0.5952], ["O", "8j", 0.1999, 0.3056, 0.1976]], "relaxed_in": "r²SCAN", "starting_structure": "a calculated one from the Materials Project"}, "values": {"host_band_gap_eV": 3.27, "stable_charges": [1, 0], "further_charges_may_be_stable": true, "transition_levels": [{"charges": "+1/0", "above_valence_band_eV": null, "below_conduction_band_eV": null}]}, "ground_state": {"method": "r²SCAN", "program": "our DFT code", "energy_above_hull_meV_per_atom": 11, "magnetic_order": "none"}, "notes_on_the_results": {"notes": ["VASP then ran HSE06 on two of the defect's structures and on the perfect cell, with the atoms held. Those are the states that were stable in r²SCAN or might become so, and the hybrid hasn't tested any other charge. The valence-band top is the perfect cell's highest level, moved by r²SCAN's step from its k-point to the true top, and the gap of 3.3 eV is HSE06's by our DFT code. These values leave out spin–orbit coupling, which hardly changes the ground state's gap.", "As the Fermi level rises through the gap, the defect's charge goes from +1 to 0. (+1/0) isn't settled: at a charge of 0, the study in r²SCAN, with self-interaction taken out, traps its electron, and the hybrid binds it less than that study does, and by under 0.6 eV if at all, on a structure from that study. It isn't known whether the defect can turn negative.", "Counting from the valence-band top, the study from r²SCAN's energies, in the same gap, has (+1/0) at 2.83 eV. That study's energy at a charge of 0 isn't plain r²SCAN's, whose self-interaction tends to spread a carrier. The trapped electron's energy is taken from its orbital, as calculated in the same structure without that carrier.", "At a charge of +1, it has 1 O at 0.99 Å.", "With self-interaction taken out, the study in r²SCAN traps an electron 0.44 eV from the conduction-band bottom, at a charge of 0. Methods can differ by half an eV or more on such a carrier, even on one structure.", "These further numbers aren't settled. A state at a charge of 0 isn't counted, since a carrier is bound less than in r²SCAN with its self-interaction taken out. If it is counted, then by HSE06's own states, at +1 and 0, (+1/0) lies 0.04 eV below the conduction-band bottom.", "No starting structure put a second electron into the first one's distortion, so a state with two may lie lower than any here, which would deepen its level or add one."]}, "run_times": {"this_property": ["Our DFT code, r²SCAN single point (30 atoms, 36 k-points): 18 s on 4 vCPUs (Intel Xeon).", "Our DFT code, HSE06 single point (30 atoms, 36 k-points): 89 s on 16 vCPUs (AMD EPYC).", "Our DFT code, r²SCAN single point with band energies (30 atoms, 50 k-points, bands at 4 k-points): 29 s on 4 vCPUs (Intel Xeon Platinum 8488C).", "Our DFT code, r²SCAN DFPT Γ-point phonons, permittivity and Born charges with their ground state (30 atoms, 48 k-points, further k-points of its own for the field's response): 3.4 min on 16 vCPUs (AMD EPYC).", "pydefect, finite-size charge corrections, 17 runs: 2 to 5 s each on 4 vCPUs, summing to 49 s.", "Its runs, timed or not, include those on the perfect crystal, and the semilocal search for the defect's structures."]}}